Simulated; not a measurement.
{"film": "amorphous In–Ga–Zn oxide (In:Ga:Zn = 2:1:2)", "defect": "one added H", "method": "Plane-wave PAW DFT in VASP 6.6.1, with the potentials In_d, Ga_d_GW, Zn, O and H, at 450 eV, in a periodic amorphous cell of about 72 metal atoms, made self-consistent at the one k-point (¼, ¼, ¼). Each run begins with a rough one in PBEsol, which in a charged cell gives a BRMIX warning, as it starts from neutral atoms. Every run is a single point at a structure that r²SCAN relaxed in our DFT code, in a cell that a learned potential had quenched. A defect's structure is a minimum from a search about one site. It needn't be the lowest there, nor its charge the stable one. The cell has one defect for about 100 O, and a uniform background cancels any charge. Its O are matched to the perfect film's by the least movement, which also names any vacant site, and a distance from the defect is from the nearest of that site and its H. r²SCAN and LAK are meta-GGAs, and HSE06 is a screened hybrid. A quadrupole coupling, as NMR sees it, is C_Q = eQV_zz/h, where V_zz is the largest principal value in size of the electric field gradient at the nucleus, with the atoms at rest and no spin. η is that tensor's asymmetry, from 0 to 1, and near 1 the sign of C_Q means little. Q is 2.85783 for ²H, −25.58 for ¹⁷O, 772 for ¹¹⁵In, 107 for ⁷¹Ga and 122 for ⁶⁷Zn, in mb (Pyykkö, Mol. Phys. 116, 1328, 2018), the last good to 8%. The cores are frozen, so their polarisation is left out. The atoms described are any H, any hydroxyl's O, the nearest metal to any H on metal and, where electrons are trapped, the nearby metal or pair of metals whose spheres gain most s electrons in r²SCAN. Beside an H, those must also match the metals that hold the electrons in our DFT code. If that leaves no O or no metal, the most changed one is added, which is that within 4 Å whose 1s level the defect moves most, up or down. In, Ga and Zn count as bonded to O within 2.65, 2.35 and 2.5 Å, and to H within 2.45, 2.2 and 2.25, and H to O within 1.3.", "film's_making": "The film is modelled by 7 cubic, periodic and stoichiometric cells of 161 atoms, with no surface and no hydrogen of their own. A learned potential cooled each from a melt, at 10 K/ps from 1,900 to 700 K, at no pressure. 1 more of this film's cells was dropped for beginning to crystallise. r²SCAN relaxed the cells to zero pressure, though a cube keeps a shear stress of about 1 GPa, and aged them: it put a vacancy (neutral, and +2) or a proton at each O, or a hydride beside each metal atom, relaxed, undid that and relaxed again, and kept any form that was over 0.04 eV lower with no O–O or metal–metal bond. A wider search can still find lower ones. A sputtered or ALD film isn't made so, and its structure may differ.", "known_errors": "Against PySCF's r²SCAN with all electrons in 11 small molecules, the gradients at In, Ga and Zn were on average 10 to 12% too small with the usual potentials, and 2 to 4% with semicore ones, which free the next s and p shells. With either they were about 4% too small at O, and 3% too large at H. In four cells of amorphous InGaZnO₄, semicore potentials raised In's by 10%, Ga's by 9% and Zn's by 4%. No value here is corrected for that. In five defects' cells with the usual potentials, a cutoff of 600 eV or four k-points moved an element's in r²SCAN by under 1% on average. No larger cell was tried, and no second code has repeated a film.", "lab_check": "Against seven measured couplings of Zn, Ga and O in crystalline oxides and hydroxides, r²SCAN's median miss was 20%, which misses our bar of 15%, LAK's 20% and HSE06's 18%. r²SCAN's were 20 to 26% too small at three Ga, 43% at the one Zn, and up to 17% too large at three O. With semicore potentials, which we tried afterwards, its median miss was 18%. We found none at In or H, or in a film.", "series": "Quadrupole couplings: added H atoms in amorphous In–Ga–Zn oxide (In:Ga:Zn = 2:1:2)", "cell": {"name": "cell 5, site 159", "atoms_with_no_defect": "In28 Ga14 Zn28 O91", "side_Å": 12.76, "film's_density_g/cm³": 6.03}, "charge": "−1", "hydrogen_is": "a hydroxyl", "atoms_within_4_Å_of_the_defect_or_described_below,_by_their_numbers_in_this_cell,_xyz_in_Å": "H 161: 0.00 0.00 0.00; O 158: 0.67 -0.47 -0.56; O 150: -1.46 0.14 0.74; Zn 49: -0.53 -0.86 -2.21; Zn 64: 0.45 -2.46 -0.19; In 21: -0.67 -0.55 2.52; O 116: 2.36 1.63 0.40; In 8: 2.90 -0.34 -0.21; In 27: -2.06 2.08 0.42; O 99: -2.43 -0.45 -1.91; O 120: -1.62 -2.81 -0.22; In 3: -3.05 -1.16 0.06; O 136: -0.11 3.22 0.77; O 96: 0.15 0.61 -3.30; O 159: 0.52 -2.61 -2.18; O 83: 0.55 1.24 3.18; O 95: 2.51 -2.44 -0.15; Zn 57: -0.32 2.38 -2.60; Ga 41: 1.55 3.19 -0.04; O 121: -2.01 2.58 -1.65; In 26: 2.49 1.26 2.49; O 93: -2.49 -2.12 2.18; Zn 63: 0.76 -2.40 3.57", "about_this_form": ["A wider search in r²SCAN has since found a lower form at this site and charge.", "In r²SCAN this form's highest filled level lies over the conduction edge or within 0.3 eV of it, so in a larger cell the band may take its electrons.", "Its H is bonded as at charge +1, and metals nearby trap the two further electrons. Except in Ga-rich films with no In, such forms nearly always lie over their site's form at +1 in HSE06, even with the Fermi level at the conduction edge.", "The film doesn't go back once this defect is undone, so its changes include a lasting rearrangement."], "nuclei": [{"nucleus": "²H of atom 161", "is": "a hydroxyl's H", "neighbours_(and_how_many_O_each_metal_has)": "nearest O at 0.989 and 1.64 Å; its O has Zn at 2.04 Å (5 O), Zn at 2.08 Å (4 O), In at 2.26 Å (5 O)", "C_Q_MHz": {"r²SCAN": 0.218, "LAK": 0.216, "HSE06": 0.219}, "η": {"r²SCAN": 0.04, "LAK": 0.05, "HSE06": 0.04}}, {"nucleus": "¹⁷O of atom 158", "is": "a hydroxyl's O", "neighbours_(and_how_many_O_each_metal_has)": "Zn at 2.04 Å (5 O), Zn at 2.08 Å (4 O), In at 2.26 Å (5 O); H at 0.989 Å", "from_the_defect_Å": 0.99, "in_the_perfect_film": "Zn at 1.94 Å (4 O), Zn at 2.02 Å (5 O), In at 2.07 Å (5 O)", "moved_from_there_Å": 2.7, "in_the_perfect_film_in_r²SCAN": {"C_Q_MHz": -2.19, "η": 0.84}, "C_Q_MHz": {"r²SCAN": -4.06, "LAK": -4.32, "HSE06": -4.13}, "η": {"r²SCAN": 0.44, "LAK": 0.37, "HSE06": 0.48}}, {"nucleus": "¹¹⁵In of atom 21", "is": "a metal with a share of the trapped electrons", "neighbours": "O at 2.07, 2.12, 2.27 and 2.43 Å; nearest metal Zn at 2.56 Å", "from_the_defect_Å": 2.67, "in_the_perfect_film": "O at 2.04, 2.06, 2.07, 2.19 and 2.30 Å; nearest metal Zn at 3.02 Å", "moved_from_there_Å": 0.5, "s_electrons_gained_in_r²SCAN": 0.16, "in_the_perfect_film_in_r²SCAN": {"C_Q_MHz": -246, "η": 0.93}, "C_Q_MHz": {"r²SCAN": -308, "LAK": -326, "HSE06": -332}, "η": {"r²SCAN": 0.93, "LAK": 0.89, "HSE06": 0.91}}, {"nucleus": "⁶⁷Zn of atom 63", "is": "a metal with a share of the trapped electrons", "neighbours": "O at 1.95, 2.00 and 2.24 Å; nearest metal In at 2.56 Å", "from_the_defect_Å": 4.37, "in_the_perfect_film": "O at 1.93, 1.94, 2.02 and 2.18 Å; nearest metal Zn at 2.97 Å", "moved_from_there_Å": 0.1, "s_electrons_gained_in_r²SCAN": 0.07, "in_the_perfect_film_in_r²SCAN": {"C_Q_MHz": -18.9, "η": 0.68}, "C_Q_MHz": {"r²SCAN": 21.2, "LAK": 21.8, "HSE06": 21.8}, "η": {"r²SCAN": 0.09, "LAK": 0.15, "HSE06": 0.14}}], "other_atoms_within_4_Å": {"columns": "the atom (and its neighbours), its distance from the defect in Å, C_Q in MHz in the perfect film in r²SCAN, the same here in r²SCAN, LAK and HSE06, and η here in r²SCAN", "rows": ["O 150 (In3) 1.64 2.32 3.69 3.43 3.86 0.43", "Zn 49 (4 O) 2.43 24.9 18.0 18.6 18.4 0.37", "Zn 64 (5 O) 2.50 16.9 20.5 21.1 20.6 0.54", "O 116 (In2Ga) 2.90 5.57 6.00 5.54 6.25 0.29", "In 8 (5 O) 2.92 -206 283 281 298 0.72", "In 27 (6 O) 2.95 230 225 224 236 0.75", "O 99 (In2Zn2) 3.12 -1.57 -1.62 -1.56 -1.65 0.76", "O 120 (In2GaZn) 3.25 2.45 1.88 1.78 1.93 0.92", "In 3 (7 O) 3.26 -96 -130 -128 -137 0.41", "O 136 (In2GaZn) 3.31 -3.48 -3.62 -3.45 -3.78 0.50", "O 96 (InZn3) 3.36 2.92 -2.92 -2.75 -3.08 0.76", "O 159 (GaZn3) 3.44 3.04 2.92 2.85 2.98 0.95", "O 83 (In3Zn) 3.46 -2.66 -2.72 -2.57 -2.96 0.96", "O 95 (InZn3) 3.51 2.02 2.82 2.66 2.91 0.63", "Zn 57 (4 O) 3.54 19.5 21.5 22.0 21.9 0.43", "Ga 41 (4 O) 3.55 17.4 19.4 19.4 20.0 0.31", "O 121 (In2Zn2) 3.66 2.45 2.61 2.56 2.64 0.83", "In 26 (5 O) 3.74 -309 248 246 261 0.46", "O 93 (In2Ga2) 3.93 4.33 -3.68 -3.45 -3.78 0.76"]}, "run_times": ["r²SCAN ground state, with core levels and field gradients, in VASP, 2 runs (161 to 162 atoms): 564 to 686 s each on 16 vCPUs (AMD EPYC).", "LAK ground state, with core levels and field gradients, in VASP (162 atoms): 720 s on 16 vCPUs (AMD EPYC).", "HSE06 ground state, with core levels and field gradients, in VASP (162 atoms): 2,939 s on 16 vCPUs (Intel Xeon)."]}